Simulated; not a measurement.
{"property": "adsorption energy", "adsorbate": "GaEt3", "adsorbate_name": "triethylgallium", "adsorbate_formula": "C6H15Ga", "surface": "Ru(0001), with a full layer of H in fcc hollows", "series": ["Adsorption of compounds of Ga on Ru(0001), with a full layer of H in fcc hollows, changing the ligands", "Adsorption of GaEt3 on Ru(0001), changing how the surface is ended"], "definition": "The energy of the slab with one adsorbate, less those of the relaxed clean slab and the free adsorbate, so that a negative one means binding. It has no zero-point, thermal or spin–orbit term.", "method": "Plane-wave PAW DFT, with a dipole correction and Gaussian smearing of 0.2 eV, extrapolated to none. r²SCAN+rVV10 relaxed the slabs at a cutoff of 570 eV with a shifted 2×2 mesh, and their energies are single points with a shifted 3×3 mesh. rev-vdW-DF2 and vdW-DF2 each relaxed the lowest structure and its references again, with no search of its own (so a looser form may be lower in it) and with the slab scaled to its own lattice, at 510 eV (570 for vdW-DF2). The free adsorbate is in a box, at Γ with 0.01 eV of smearing, relaxed from a conformer that the learned potential OrbMol chose. The DFT code's cutoffs are the middle of a smooth edge, and its single points have its search for lower electronic states. The slab's runs have no spin.", "slab": "The slab was cut from the bulk crystal, with 4 atomic layers. The lowest 2 are held at the bulk's places. Its cell has 64 Ru and 16 H, and one adsorbate on one side, which is 0.99 per nm².", "search": "The learned potential PET-MAD with D3 and another learned potential proposed poses from 240 starts and 48 further moves. DFT took a few steps in 10 trials, and went on to relax 4. The search was for the whole molecule, and didn't look for its reactions, whose products may lie much lower. Starts were put in contact, so a barrier may lie between the gas and a structure here.", "known_errors": "This sort of face wasn't checked against measurements. On others r²SCAN+rVV10 mostly bound small adsorbates too strongly, with mean errors of 23% for atoms, radicals and CO on bare metals, 31% for other molecules there and 41% on bare conducting compounds. Against the RPA on its own structures, on Cu, Ru, Mo and TiN, r²SCAN+rVV10 bound molecules more strongly by 0.42 eV on average (44%, in 38 cases), and atoms and radicals by 0.45 eV (12%, in 17). rev-vdW-DF2 did so by 21% and 13%. In 70 random cases, two searches that were at least as thorough as this one differed by over 0.05 eV in five (by up to 1.2 eV, or about 50%), and in a sixth only one of them found a minimum with the molecule whole. So a lower structure is missed in a few per cent or more. In 25 cases, 1.3 to 2 times the area moved the energy by 0.02 eV on average (1%), and 0.19 at most. On ten metallic faces two more held layers moved CO's and O's energies by 0.06 eV on average (2%), and by 0.13 at most.", "adsorption_energy_eV": {"r²SCAN+rVV10": -0.85, "rev-vdW-DF2": -0.72, "vdW-DF2": -0.69}, "agreement": "The 3 functionals agree on the sign. They span 0.16 eV, or 19% of r²SCAN+rVV10's value.", "log10_of_the_desorption_rate_per_s": {"about": "Only an estimate, which takes the binding energy for the barrier. Its prefactor of 1e16 per second is assumed, and could be off by two or three powers of ten. Each 0.1 eV of error in the energy is about another, and r²SCAN+rVV10 mostly binds too strongly, so the true rate is probably higher, and may lie outside the range. A reaction may come first.", "150 °C": {"r²SCAN+rVV10": 6, "range_over_the_functionals": [6, 8]}, "300 °C": {"r²SCAN+rVV10": 9, "range_over_the_functionals": [9, 10]}}, "in_r²SCAN+rVV10": {"geometry": {"about": "A bond here is a distance within 0.4 Å of the sum of two covalent radii, or 0.3 Å with H.", "binding": "No atom of it is within bonding distance of the surface, and it has no ordinary hydrogen bond.", "pair_that_comes_nearest_to_a_bond_ang": {"adsorbate Ga to surface H": 2.7}, "height_of_its_lowest_Ga_over_the_outermost_Ru_ang": 3.75, "largest_move_in_the_slab_but_for_H_ang": {"Ru": 0.01}, "shortest_distance_to_its_periodic_images_ang": 4.39}, "parts_of_the_energy_eV": {"straining_the_slab": 0.0, "straining_the_adsorbate": 0.03, "between_its_periodic_images_without_the_slab": -0.01, "joining_the_two_in_those_shapes": -0.87}, "rVV10's_term_within_the_whole_eV": -0.65, "bader_charges_e": {"net_on_the_adsorbate's_atoms": -0.04}, "dipole_of_the_free_adsorbate_debye": 0.01, "work_function_clean_and_covered_eV": [5.08, 4.96], "structure": {"about": "In Å, from the slab's nearest atom, with z along the outward normal.", "cell_ang": [[10.788, 0.0, 0.0], [-5.394, 9.343, 0.0], [0.0, 0.0, 28.0]], "adsorbate": ["Ga -1.34 2.35 2.74", "C -4.16 1.44 2.87", "C -3.29 2.69 2.88", "H -5.23 1.67 2.92", "H -4.00 0.84 1.97", "H -3.93 0.78 3.72", "H -3.42 3.24 3.82", "H -3.60 3.39 2.10", "C 0.86 0.37 2.88", "C -0.66 0.50 2.88", "H 1.31 0.90 3.72", "H 1.19 -0.67 2.93", "H 1.30 0.80 1.97", "H -1.12 -0.12 2.10", "H -1.08 0.11 3.82", "C -0.73 5.25 2.88", "C -0.08 3.86 2.88", "H -1.32 5.41 1.97", "H -1.41 5.37 3.72", "H 0.01 6.06 2.93", "H 0.47 3.70 3.82", "H 0.69 3.78 2.10"], "nearest_atoms_of_the_slab": ["H 0.00 0.00 0.00", "H -4.05 2.35 0.00", "H 0.01 4.68 0.00", "H -2.69 0.00 0.01", "H 1.35 2.35 0.01", "H -2.71 4.68 0.01", "H 2.71 0.00 0.01", "H -1.35 7.03 0.01", "H -5.40 0.00 0.01", "H -1.35 2.34 0.04", "Ru -4.05 0.79 -1.02", "Ru -1.35 5.46 -1.02", "Ru 1.35 0.79 -1.02", "H 2.70 4.68 0.02", "H -5.39 4.68 0.02", "H -1.35 -2.32 0.02", "Ru -2.70 3.12 -1.01", "Ru -1.35 0.79 -1.01", "Ru 0.00 3.12 -1.01", "H 1.35 7.02 0.03", "H -6.74 2.34 0.03", "H 1.35 -2.32 0.03", "Ru 1.35 5.46 -1.02", "Ru 0.00 -1.55 -1.02", "Ru -5.40 3.13 -1.02", "Ru -4.05 5.46 -1.02", "Ru 2.70 3.12 -1.02", "Ru -2.70 -1.55 -1.02"]}}, "as_the_other_functionals_relaxed_it": {"rev-vdW-DF2": {"lattice_longer_by_percent": 0.5, "distance_from_its_H_to_Ru_ang": 3.05}, "vdW-DF2": {"lattice_longer_by_percent": 3.6, "distance_from_its_H_to_Ru_ang": 3.25}}, "orbital_levels_from_the_vacuum_eV": {"about": "An empty level within 1.2 eV of the vacuum is left out.", "r²SCAN+rVV10": {"free_adsorbate": {"highest_filled": -5.84}}}, "runs_below": "They are those on the slab with its adsorbate, and any that ran out of memory. The references' had like inputs, and are left out with their warnings. The first steps were stopped after six on purpose, which the DFT code can call a failure.", "run_times": ["relaxations with a learned potential, and not DFT (102 atoms): 20 s on one shared H100.", "search for poses with the learned potential PET-MAD-S 1.6.0 and D3 (102 atoms): 978 s on 16 vCPUs (Intel Xeon).", "r²SCAN+rVV10 first steps from several poses in the DFT code, 3 runs (102 atoms): 422 to 901 s each on 8 vCPUs (AMD EPYC).", "r²SCAN+rVV10 relaxation, 2 runs (102 atoms): 77 to 98 s each on 8 vCPUs (AMD EPYC).", "r²SCAN+rVV10 single point, 4 runs (102 atoms): 336 to 478 s each on 8 vCPUs (AMD EPYC).", "rev-vdW-DF2 relaxation (102 atoms): 204 s on 8 vCPUs (Intel Xeon).", "rev-vdW-DF2 single point (102 atoms): 111 s on 8 vCPUs (AMD EPYC).", "vdW-DF2 relaxation (102 atoms): 535 s on 8 vCPUs (AMD EPYC).", "vdW-DF2 single point (102 atoms): 182 s on 8 vCPUs (Intel Xeon)."]}